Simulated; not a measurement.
{"formula": "CeTe2Br2", "space_group": "C2/m", "property": "magnetic ground state among collinear orders", "method": {"name": "r²SCAN+rVV10", "program": "dft", "known_error": "On compounds of Ce, Yb and the actinides in our tests, it told rightly whether a magnet has a net moment or is an antiferromagnet in 29 of 41, and gave moments to 30 of 43 that have no magnetic order. Its competing phases and elements may have used any of our builds. Put on one zero, their energies agreed within 0.13 meV per atom in nine of ten, but about one magnetic run in fifty ended in another state."}, "notes": ["The moments are spins alone, and a site's is that within a sphere whose radius is about 0.4 of its atom's shortest bond.", "The values with spin–orbit coupling rest on a further run, with no atom moved and the spins started along c. All the others leave it out. A small change in Ce's spin doesn't show that the coupling matters little.", "r²SCAN leaves the 4f electron of trivalent Ce at the Fermi level, which can make an insulator a metal. A partly filled 4f shell has several states in r²SCAN, and a calculation can end in one that is up to 0.1 eV per atom above the lowest.", "Beside the open 4f shell of trivalent Ce, Eu or Yb, the gap in r²SCAN+rVV10 usually opens at the 4f levels, and was 4 to 8 times too narrow in our tests on five oxides.", "The moment on Ce is the spin alone, without the orbital moment, which opposes the spin and is usually larger."], "caution": "Some of these results are doubtful; see the notes after them.", "values": {"magnetic_order": "antiferromagnetic", "kind_of_order_is_decided_in_this_method": false, "net_moment_μB_per_formula_unit": 0.0, "site_moments_μB": {"Ce": [0.71, -0.71]}, "with_spin_orbit": {"sizes_of_spin_moments_μB": {"Ce": 0.7}}, "without_it_on_the_same_k_points": {"sizes_of_spin_moments_μB": {"Ce": 0.71}}, "list_of_orders": [{"order": "the ground state's order (spins opposed in none of the Ce–Ce pairs at 4.52 Å, all at 4.61 Å, all at 7.11 Å and all at 7.31 Å)", "energy_meV_per_magnetic_atom": -19.9}, {"order": "spins opposed in half of the Ce–Ce pairs at 4.52 Å, all at 4.61 Å, half at 7.11 Å and none at 7.31 Å", "energy_meV_per_magnetic_atom": -18.6}, {"order": "spins opposed in all of the Ce–Ce pairs at 4.52 Å, all at 4.61 Å, none at 7.11 Å and all at 7.31 Å", "energy_meV_per_magnetic_atom": -17.3}, {"order": "spins opposed in none of the Ce–Ce pairs at 4.52 Å, all at 4.61 Å, none at 7.11 Å and none at 7.31 Å", "energy_meV_per_magnetic_atom": -14.9}, {"order": "parallel spins", "energy_meV_per_magnetic_atom": 0}]}, "structure": {"cell": {"a": 7.276, "b": 14.57, "c": 7.315, "beta": 115.4}, "sites": [["Ce", "4g", 0, 0.1576, 0], ["Te", "4i", 0.1392, 0, 0.3515], ["Te", "4i", 0.3519, 0, 0.1304], ["Br", "8j", 0.2871, 0.2901, 0.2528]], "relaxed_in": "r²SCAN+rVV10", "starting_structure": "a calculated one from the Alexandria database"}, "ground_state": {"method": "r²SCAN+rVV10", "program": "dft", "energy_above_hull_meV_per_atom": 116}, "notes_on_the_results": {"notes": ["By their coarse meshes of k-points, the list's energies can be several meV off.", "The crystal's relaxation moved far from the starting structure.", "The magnetic order is undecided, since the states that were compared may fill their orbitals differently. The values are for the one that ends lowest. Spins are parallel out to 4.53 Å, and opposed in all of the Ce–Ce pairs at 4.59 Å.", "This is the lowest state found from 19 collinear starts. The list's distances and energies, per Ce, are from rougher runs with fewer k-points, on the structure relaxed from parallel spins. With the two compared states relaxed and with the full k-points, this state lies 20 meV per Ce below parallel spins. The list leaves out further states, from −14.5 up.", "In our runs on such 4f spins, the parallel order and the best opposed one mostly lie within a few meV, so a difference this large probably comes from another filling of the 4f orbitals. So the order is in doubt."]}}